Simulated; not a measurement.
{"formula": "Ba2ZnIrO6", "space_group": "Fm-3m", "property": "magnetic ground state among collinear orders", "method": {"name": "r²SCAN", "program": "dft", "known_error": "On insulators without a U in our tests, it told rightly whether a magnet has a net moment or is an antiferromagnet in 124 of 135, missed measured ordered moments by 0.4 μB on average, and gave an order to 9 of 22 that really have none. Its competing phases and elements may have used one too. Put on one zero, their energies agreed within 0.13 meV per atom in nine of ten, but about one magnetic run in fifty ended in another state."}, "notes": ["The moments are spins alone, and a site's is that within a sphere whose radius is about 0.4 of its atom's shortest bond. That holds only a third to three quarters of a 4d or 5d ion's spin.", "The values with spin–orbit coupling rest on a further run, with no atom moved and the spins started along c. All the others leave it out.", "The magnetic orders were compared without spin–orbit coupling, which is strong on Ir, and can change which is lowest."], "caution": "Some of these results are doubtful; see the notes after them.", "values": {"magnetic_order": "antiferromagnetic", "kind_of_order_is_decided_in_this_method": true, "net_moment_μB_per_formula_unit": 0.0, "site_moments_μB": {"Ir": [1.12, -1.12], "O": [0.18, -0.18]}, "with_spin_orbit": {"sizes_of_spin_moments_μB": {"Ir": 1.05, "O": 0.17}}, "without_it_on_the_same_k_points": {"sizes_of_spin_moments_μB": {"Ir": 1.12, "O": 0.18}}, "list_of_orders": [{"order": "the ground state's order (spins opposed in 2/3 of the Ir–Ir pairs at 5.72 Å)", "energy_meV_per_magnetic_atom": -50}, {"order": "spins opposed in half of the Ir–Ir pairs at 5.72 Å", "energy_meV_per_magnetic_atom": -39}, {"order": "parallel spins", "energy_meV_per_magnetic_atom": 0}, {"order": "no moments", "energy_meV_per_magnetic_atom": 536}]}, "structure": {"cell": {"a": 8.096}, "sites": [["Ba", "8c", 0.25, 0.25, 0.25], ["Zn", "4a", 0, 0, 0], ["Ir", "4b", 0.5, 0.5, 0.5], ["O", "24e", 0.2602, 0, 0]], "relaxed_in": "r²SCAN", "starting_structure": "a calculated one from the Alexandria database"}, "ground_state": {"method": "r²SCAN", "program": "dft", "energy_above_hull_meV_per_atom": 0}, "notes_on_the_results": {"notes": ["By their coarse meshes of k-points, the list's energies can be several meV off.", "Spins are opposed in 2/3 of the Ir–Ir pairs at 5.72 Å and in none at 8.10 Å. The spins form alternating (100) layers, 4.0 Å apart.", "This is the lowest state found from four collinear starts. The list's distances and energies, per Ir, are from rougher runs with fewer k-points, on the structure relaxed from parallel spins. With the full k-points, and relaxed only where that promised a gain, this state lies 50 meV per Ir below parallel spins. Relaxing this order promised next to no gain, so its structure is the one to which the parallel start relaxed. In the list, the state at +536 is a metal.", "Without a U, the gap in r²SCAN of a compound with moments on an open d shell can be several times too narrow."]}}